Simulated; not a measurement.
{"subject": "Segregation of Mo in place of Si to the (011) twin boundary of NiSi (MnP type)", "series": ["Guests in place of Si at the (011) twin boundary of NiSi (MnP type), in which the guest changes", "Mo in place of Si at the grain boundaries of NiSi (MnP type), in which the boundary changes"], "method": "Plane-wave PAW r²SCAN, at a cutoff of 480 eV, with no spin–orbit coupling, zero-point energy or entropy. The periodic cell has 160 sites and one guest for every 0.66 nm² of the boundary, 8.3 Å from its images. Its size is fixed, and its second boundary, whose atoms are held, is 14.4 Å away. The learned potential PET-MAD proposed forms at the boundary from 24 starts. r²SCAN relaxed 7 of those forms, mostly the likeliest to be lowest. The perfect crystal, in a cell of 96 sites, was searched likewise. Throughout, the perfect crystal included, the guest replaces one Si atom. It may prefer another sort of site, which isn't compared here. A guest beside a vacancy wasn't tried, and a large one may lie lower there. Relaxations ran to 0.015 eV/Å, looser than the program's default, on 6 k-points with a Gaussian smearing of 0.25 eV. Each energy is a single point on 31 k-points, at a smearing of 0.15 eV, with a search for lower electronic states, extrapolated to no smearing. In those the program solves a few k-points and interpolates to the rest, which isn't its default, and the search's trials take a coarser mesh. The other cells' meshes are about as dense. The other methods are such single points on r²SCAN's lowest structures, scaled to their own volume of NiSi: PBEsol (360 eV, lengths × 0.9978) and RPBE (360 eV, lengths × 1.0162). Neighbours are an element's atoms up to 1.25 times as far as its nearest. A segregation energy is a form's energy less that of the guest's lowest form in the perfect crystal, so a negative one means that the boundary binds it. Whether the guest would dissolve or precipitate isn't tested.", "known_errors": "In our tests on 6 cases in conducting compounds, twice the area moved the lowest segregation energy by 0.03 eV on average (3% of the mean size, and at most 0.05 eV), and the change in the work of separation by 0.02 eV on average (2% of the mean size, and at most 0.03 eV). Harder searches on other potentials found a form over 0.05 eV lower, in the bulk or at the boundary, in 1 of 20 random cases, and on the faces in 1 of 20. The wider cells were of NiAl, RuAl and TiN, the searches were in those, ZrN and TaN, and neither had a silicide or an antisite.", "lab_check": "Too few measurements could be compared to pass or fail our segregation energies in conducting compounds. Against the only one, a loosely measured free energy in NiAl, r²SCAN bound the guest too strongly, by 438% of the measured size.", "clean_boundary": {"method": "r²SCAN", "crystal": "MnP type", "disorientation_deg": 62.13, "energy_J_m2": 0.279, "excess_volume_A": 0.04, "work_of_separation_J_m2": 3.16, "roomiest_hole_radius_A": 1.95, "roomiest_hole_radius_in_the_bulk_A": 1.93, "repeat_in_coincidence_cells": 1, "found_by": "A search of 854 trials on interatomic potentials, ranked by the learned PET-MAD, varied the grains' slide, the boundary's number of atoms and its repeat, at the crystal's composition. r²SCAN relaxed the lowest candidates, and this is the lowest of those that ended soundly, or the simplest that ties with it."}, "in_the_perfect_crystal": [{"form": "in place of Si", "r²SCAN": {"site_without_the_guest": {"neighbours": "6 Ni at a mean 2.34 Å and 4 Si at a mean 2.91 Å", "Voronoi_volume_A3": 12.3}, "guest_off_that_site_A": 0.37, "guest_to_neighbours_A": {"Ni": [2.39, 2.39, 2.55, 2.55, 2.56, 2.6], "Si": [2.67, 2.68, 2.83, 2.95, 3.03, 3.03]}, "guest_Voronoi_volume_A3": 13.5, "largest_move_of_the_host_A": 0.32, "guest_Bader_charge_e": 0.74, "guest_Hirshfeld_moment_muB": 1.03}, "PBEsol": {"guest_Hirshfeld_moment_muB": 0.0}, "RPBE": {"guest_Hirshfeld_moment_muB": 0.28}}], "at_the_boundary": [{"form": "in place of Si, 0.9 Å from the plane", "such_places_per_nm2": 12.05, "r²SCAN": {"site_without_the_guest": {"neighbours": "6 Ni at a mean 2.34 Å and 3 Si at a mean 2.78 Å", "Voronoi_volume_A3": 12.4}, "guest_off_that_site_A": 0.58, "guest_to_neighbours_A": {"Ni": [2.38, 2.44, 2.57, 2.64, 2.83, 2.85], "Si": [2.51, 2.59, 2.64, 2.89]}, "guest_Voronoi_volume_A3": 14.0, "largest_move_of_the_host_A": 0.65, "guest_Bader_charge_e": 0.66, "guest_Hirshfeld_moment_muB": 0.0, "segregation_energy_eV": -0.02}, "PBEsol": {"guest_Hirshfeld_moment_muB": 0.0}, "RPBE": {"guest_Hirshfeld_moment_muB": 0.0}}, {"form": "in place of Si, 1.5 Å from the plane", "such_places_per_nm2": 12.05, "r²SCAN": {"site_without_the_guest": {"neighbours": "6 Ni at a mean 2.33 Å and 3 Si at a mean 2.82 Å", "Voronoi_volume_A3": 12.2}, "guest_off_that_site_A": 0.73, "guest_to_neighbours_A": {"Ni": [2.31, 2.41, 2.44, 2.57, 2.69], "Si": [2.52, 2.7, 2.77, 2.84, 2.94]}, "guest_Voronoi_volume_A3": 13.4, "largest_move_of_the_host_A": 0.59, "guest_Bader_charge_e": 0.69, "guest_Hirshfeld_moment_muB": 0.0, "segregation_energy_eV": 0.04}}], "lowest_form": {"segregation_energy_eV": {"r²SCAN": -0.02, "PBEsol": -0.01, "RPBE": -0.07}, "agreement": "In RPBE the boundary binds the guest. In r²SCAN and PBEsol the value is within 0.05 eV of zero. They span 0.06 eV, or 86% of the largest."}, "cohesion": {"method": "The cell is parted at the weakest cut that was found for the clean boundary (others may be as weak) by 13 Å of vacuum, with a dipole correction, and relaxed. The change in the work of separation is the guest's energy on the faces less that in its lowest form at the boundary (Rice and Wang's measure), so a positive one strengthens it and a negative one embrittles it. This is ideal brittle parting, with no plasticity, and it matters only as far as the guest gathers there. r²SCAN relaxed 3 of the potential's forms on the faces.", "lab_check": "Too few measurements could be compared to pass or fail our changes to cohesion in conducting compounds. r²SCAN had the right sign for 0 of 2 guests that mechanical tests find to strengthen NiAl's boundaries, or for 2 of 2 with the guest left where the cut finds it. No other compound was checked.", "with_the_guest_in_its_lowest_form_on_or_just_under_either_face": {"form": "in place of Si, 1.9 Å beneath the outermost plane of a face that ends in Si", "r²SCAN": {"site_without_the_guest": {"neighbours": "6 Ni at a mean 2.33 Å and 2 Si at a mean 2.55 Å", "Voronoi_volume_A3": 12.2}, "guest_off_that_site_A": 0.75, "guest_to_neighbours_A": {"Ni": [2.44, 2.49, 2.57, 2.63, 2.64, 2.8, 2.87], "Si": [2.45, 2.59, 2.7, 2.77, 2.89, 2.96]}, "guest_Voronoi_volume_A3": 13.2, "largest_move_of_the_host_A": 1.0, "guest_Bader_charge_e": 0.55, "guest_Hirshfeld_moment_muB": 0.0, "change_in_work_function_eV": -0.05, "segregation_energy_eV": -0.51}, "PBEsol": {"guest_Hirshfeld_moment_muB": 0.0}, "RPBE": {"guest_Hirshfeld_moment_muB": 0.0}, "change_in_work_of_separation_eV_per_guest": {"r²SCAN": -0.5, "PBEsol": -0.56, "RPBE": -0.48}, "at_this_coverage": {"r²SCAN": {"J_m2": -0.12, "percent_of_the_clean_work": -3.8}}, "agreement": "The methods agree on the sign. In r²SCAN, PBEsol and RPBE it lowers the work of separation of the boundary. They span 0.08 eV, or 14% of the largest."}, "with_the_guest_left_where_that_cut_finds_it": "the same form"}, "structure": {"about": "The lowest form at the boundary, relaxed in r²SCAN, in Å, from the guest outwards. The boundary is normal to z.", "cell": [[5.111, 6.496, 0.0], [-5.111, 6.496, 0.0], [0.0, 0.0, 28.746]], "atoms": "Mo 0.00 0.00 0.00; Ni -0.38 1.66 1.66; Ni -0.49 -0.22 -2.38; Si -1.36 -0.47 2.05; Ni 2.12 0.89 1.15; Si -2.03 1.21 -1.08; Ni -0.41 -2.39 1.04; Si -1.33 -2.04 -1.02; Ni 2.09 -1.66 0.93; Ni 2.10 -0.77 -1.78; Si 1.04 2.69 0.09; Ni -0.32 2.44 -1.84; Ni -2.86 0.92 1.00; Si 1.26 1.12 -2.87; Si 3.03 1.14 -0.89; Si 0.66 -1.80 2.90; Ni -2.92 -1.79 0.78; Si 0.53 -2.16 -2.83; Ni -3.04 -0.75 -1.77; Si 1.27 1.48 3.16; Si 1.28 -3.64 0.03; Ni -0.36 0.08 4.08; Si -2.13 2.99 2.02; Ni 2.16 3.08 -2.01; Si 3.85 -0.35 1.98; Ni -0.40 4.21 1.08; Ni -0.40 -4.02 -1.70; Ni 2.25 -0.48 3.75; Si -2.14 -0.42 -3.90; Ni 2.22 -3.41 -2.09; Si -2.09 -3.61 1.95; Si -4.60 -0.40 0.04; Si -1.35 4.43 -0.95; Ni -0.39 0.87 -4.67; Ni -0.46 2.79 3.85; Ni -2.90 -0.50 3.80; Si 3.07 -0.45 -3.82; Si -1.32 2.80 -3.87; Si -3.91 1.16 -2.85; Ni -0.40 -4.96 0.95; Ni 4.64 -0.17 -2.06; Si -3.94 1.39 2.94; Ni -0.46 -1.78 -4.87; Ni -0.42 -3.71 3.68; Si 0.50 4.39 -2.86; Si -1.28 -1.86 4.87; Si -1.38 -3.70 -3.78; Si -2.04 1.39 4.90; Si 0.62 4.66 3.00; Ni 2.10 -2.39 -4.61; Ni 2.19 1.45 -4.96; Ni 2.11 -3.18 4.11; Ni 2.16 3.33 4.15; Si 1.23 -0.50 -5.70; Si 1.25 -0.25 5.82; Ni -2.96 1.47 -4.96; Si 3.15 1.41 4.90; Ni -3.03 -2.39 -4.63; Ni 4.77 0.06 4.11; Si 0.50 2.75 -5.74; Si 0.52 3.01 5.88; Ni -0.43 1.05 6.63; Si 0.51 -3.51 5.81; Si 0.47 -3.71 -5.70; Ni -0.46 4.70 -4.96; Si -1.32 4.64 4.90; Si -1.34 1.19 -6.71; Si -3.91 -0.48 -5.74; Si -3.86 -0.25 5.87; Ni -0.35 -1.62 6.96; Ni -0.39 -5.62 -4.59; Si -2.04 -2.07 -6.67; Ni 2.19 -2.20 6.63; Ni 2.13 1.63 6.97; Ni -0.38 -0.77 -7.44; Ni -2.90 -2.21 6.64; Si 3.06 -2.08 -6.69; Si 3.79 1.17 -6.68; Ni -3.00 1.63 6.98; Si -2.03 -0.32 7.74; Ni 2.18 -0.18 -7.78; Ni 2.11 2.48 -7.46; Ni -2.94 -0.18 -7.80; Si 3.07 -0.32 7.75; Si -1.31 2.93 7.75; Ni -0.45 3.07 -7.81; Ni -3.02 2.48 -7.46; Ni -0.45 -3.43 -7.79; Ni -0.36 4.89 6.99; Ni -0.43 -5.45 6.65; Si -1.30 -3.57 7.74; Si 0.50 1.12 -8.58; Si 0.52 1.28 8.71; Si 1.23 -2.12 -8.57; Si 1.24 -1.98 8.70; Ni -0.38 5.72 -7.47; Ni -0.44 -0.67 9.48; Si -1.34 -0.49 -9.53; Si 1.24 4.37 -8.58; Si 1.25 4.53 8.71; Ni 2.12 -0.09 9.82; Ni 2.20 2.58 9.48; Si -2.04 2.76 -9.53; Si 0.49 -5.38 -8.58; Si 0.52 -5.22 8.72; Ni -2.91 2.58 9.49; Si 3.77 -0.50 -9.53; Ni -2.99 -0.09 9.83; Ni -0.36 3.16 9.83; Ni -0.36 -3.34 9.83; Si -2.03 -3.74 -9.53; Ni 2.11 0.83 -10.29; Ni -0.37 -2.42 -10.29; Ni -3.00 0.83 -10.29; Si -1.31 1.21 10.62; Ni -0.47 1.38 -10.68; Si -2.04 -2.04 10.62; Ni 2.20 -1.87 -10.67; Ni -0.37 4.07 -10.29; Ni -0.44 5.82 9.48; Ni -2.90 -1.87 -10.68; Si 3.06 -2.04 10.62; Si 3.80 1.20 10.62; Si 0.58 -0.53 -11.39; Si 0.53 -0.47 11.56; Si 1.16 2.72 -11.39; Ni -0.47 -5.12 -10.68; Si 1.22 2.78 11.56; Si 1.16 -3.78 -11.39; Si 1.22 -3.72 11.56; Si -4.53 -0.53 -11.39; Si -4.58 -0.47 11.56; Ni 2.19 0.85 12.33; Ni -0.44 -2.40 12.33; Si -2.08 1.19 -12.40; Si -1.28 -2.06 -12.40; Ni -2.92 0.85 12.33; Ni -0.34 1.39 12.72; Si 3.03 1.19 -12.40; Ni -0.44 4.10 12.33; Ni 2.09 -1.85 12.72; Ni -3.02 -1.85 12.72; Si -1.28 4.43 -12.40; Ni -0.41 -0.09 -13.35; Si -1.39 -0.53 13.43; Ni 2.15 -0.74 -13.35; Ni -0.41 2.51 -13.35; Ni -2.96 -0.74 -13.35; Ni -0.34 -5.10 12.72; Si -1.97 2.72 13.43; Ni 2.15 3.16 -13.35; Ni 2.15 -3.34 -13.35; Ni -0.41 -3.99 -13.35; Si 3.72 -0.53 13.43; Si -1.97 -3.78 13.43; Ni 4.71 -0.09 -13.35; Si 1.27 1.19 -14.30; Si 0.47 -2.06 -14.30; Si -3.84 1.19 -14.30; Si 0.47 4.43 -14.30"}, "run_times": ["relaxations with the learned potential PET-MAD, which propose the guest's sites, 3 runs (96 to 160 atoms): 91 to 202 s each on 16 vCPUs (AMD EPYC).", "r²SCAN relaxation, 18 runs (96 to 160 atoms): 98 to 722 s each on 8 vCPUs (AMD EPYC, AMD EPYC 9755, Intel Xeon).", "r²SCAN single point, with a search for lower electronic states, in the DFT code, 2 runs (96 atoms): 336 to 1,225 s each on 8 vCPUs (AMD EPYC).", "r²SCAN single point, with a search for lower electronic states, in the DFT code, 3 runs (96 to 160 atoms): 23 to 70 s each on one H200.", "PBEsol stresses of the perfect crystal, for its lattice, in the DFT code (8 atoms): 54 s on 16 vCPUs (AMD EPYC).", "PBEsol single point, with a search for lower electronic states, in the DFT code, 3 runs (96 to 160 atoms): 19 to 27 s each on one H200.", "PBEsol single point, with a search for lower electronic states, in the DFT code (96 atoms): 165 s on 8 vCPUs (AMD EPYC).", "RPBE stresses of the perfect crystal, for its lattice, in the DFT code (8 atoms): 49 s on 16 vCPUs (AMD EPYC).", "RPBE single point, with a search for lower electronic states, in the DFT code, 3 runs (96 to 160 atoms): 23 to 34 s each on one H200.", "RPBE single point, with a search for lower electronic states, in the DFT code (96 atoms): 156 s on 8 vCPUs (AMD EPYC).", "r²SCAN single point, with a search for lower electronic states, in the DFT code, 2 runs (160 atoms): 1,197 to 3,219 s each on 16 vCPUs (AMD EPYC, Intel Xeon).", "PBEsol single point, with a search for lower electronic states, in the DFT code (160 atoms): 263 s on 16 vCPUs (AMD EPYC).", "RPBE single point, with a search for lower electronic states, in the DFT code (160 atoms): 992 s on 16 vCPUs (Intel Xeon).", "r²SCAN relaxation (160 atoms): 13 s on one H200.", "r²SCAN relaxation, 4 runs (160 atoms): 433 to 724 s each on 16 vCPUs (AMD EPYC, Intel Xeon).", "r²SCAN relaxation, 2 runs (160 atoms): 16 to 21 s each on one H100.", "r²SCAN single point, with a search for lower electronic states, in the DFT code, 2 runs (160 atoms): 97 to 98 s each on one H100.", "PBEsol single point, with a search for lower electronic states, in the DFT code (160 atoms): 33 s on one H100.", "RPBE single point, with a search for lower electronic states, in the DFT code (160 atoms): 32 s on one H100."]}